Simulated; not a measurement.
{"formula": "C4H5N3O4S", "space_group": "P2_1/c", "property": "band gap", "method": {"name": "HSE06, without phonons or spin–orbit coupling, but for the values that name the coupling", "program": "dft", "known_error": "In our tests on crystals of molecules or rare-gas atoms, HSE06's gap was 2 to 4.6 eV narrower than our G₀W₀'s and 3.8 narrower than one measured band gap, though 0.3 above one edge of absorption."}, "structure": {"cell": {"a": 3.585, "b": 10.062, "c": 18.687, "beta": 96.36}, "sites": [["C", "4e", 0.0653, 0.1771, 0.3965], ["C", "4e", 0.2407, 0.0401, 0.3832], ["C", "4e", 0.2849, 0.0134, 0.0818], ["C", "4e", 0.3474, 0.1931, 0.1674], ["H", "4e", 0.0871, 0.6075, 0.0154], ["H", "4e", 0.2411, 0.5797, 0.5534], ["H", "4e", 0.2884, 0.2429, 0.7692], ["H", "4e", 0.4363, 0.691, 0.9127], ["H", "4e", 0.4446, 0.1238, 0.708], ["O", "4e", 0.0834, 0.2303, 0.8554], ["O", "4e", 0.1053, 0.689, 0.0449], ["O", "4e", 0.2043, 0.5479, 0.93], ["O", "4e", 0.4048, 0.0308, 0.3283], ["N", "4e", 0.3607, 0.2186, 0.7193], ["N", "4e", 0.416, 0.1174, 0.0534], ["N", "4e", 0.4479, 0.2189, 0.1017], ["S", "4e", 0.196, 0.0301, 0.1709]], "relaxed_in": "r²SCAN+rVV10", "starting_structure": "a measured one from the Crystallography Open Database"}, "values": {"band_gap_eV": 4.13, "gap_type": "direct", "valence_top_at": "Γ", "conduction_bottom_at": "Γ", "least_direct_gap_eV": 4.13, "band_gap_with_spin_orbit_eV": 4.13}, "ground_state": {"method": "r²SCAN+rVV10", "program": "dft", "energy_above_hull_meV_per_atom": 189, "band_gap_eV": 3.14, "magnetic_order": "none"}, "notes_on_the_results": {"notes": ["Spin–orbit coupling doesn't change the gap in r²SCAN on this structure, and so is taken not to change HSE06's."]}, "run_times": {"this_property": ["HSE06 single point with band energies (68 atoms, 10 k-points, bands at 3 k-points): 52 s on 32 vCPUs (Intel Xeon).", "r²SCAN single point, 2 runs (68 atoms): 13 s (16 k-points) and 34 s (56 k-points) on 16 vCPUs (Intel Xeon).", "r²SCAN single point with band energies, 2 runs (68 atoms, 16 k-points): 14 s (bands at 11 k-points) and 21 s (bands at 34 k-points) on 16 vCPUs (Intel Xeon).", "r²SCAN+SOC single point with band energies (68 atoms, 16 k-points, with a search for the band edges over many further k-points): 32 s on 16 vCPUs (Intel Xeon).", "Together these used 58 vCPU-minutes.", "Of these, the runs added for a study of the band edges with spin–orbit coupling (methods run: r²SCAN, r²SCAN+SOC) used 30 vCPU-minutes.", "A calculation may also rest on runs that weren't added for it."]}}